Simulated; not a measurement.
{"formula": "Rb2Be2Si2O7", "space_group": "Pnn2", "property": "relaxed structure and formation energy", "method": {"name": "r²SCAN", "program": "dft", "known_error": "On oxides and halides in our tests, it missed measured formation enthalpies by 0.07 eV per atom and volumes by 1% on average. Its competing phases and elements may have used any of our builds. Put on one zero, their energies agreed within 0.13 meV per atom in nine of ten, but about one magnetic run in fifty ended in another state."}, "notes": ["The hull is built from a list of measured and predicted phases of these elements, in the same method. Most of those were relaxed by a learned potential and then loosely by DFT, which in a few left the potential's cell as it was.", "A label such as Rb1 counts that element's sites, in the structure's order.", "The formation energy is relative to bcc Rb, hcp Be, diamond Si and O₂ molecules.", "Our list of phases has no other structure of this formula, so none was compared.", "The gap in r²SCAN is typically 20 to 30% too narrow, by our tests."], "caution": "Some of these results are doubtful; see the notes after them.", "values": {"formation_energy_eV_per_atom": -2.812, "energy_above_hull_meV_per_atom": 2, "cohesive_energy_eV_per_atom": 5.76, "band_gap_eV": 5.1, "gap_is_direct": true, "least_direct_gap_eV": 5.1, "density_g_per_cm3": 3.11, "volume_Å3_per_atom": 14.66, "magnetic_order": "none", "dimensions_of_bonding": 3, "is_polar": true, "nearest_neighbours_Å": {"Be–O": 1.53, "Si–O": 1.61, "Rb–O": 2.86}, "neighbours": {"Rb1": "11 O at 2.90 to 3.56 Å [2 more O at 3.75 Å]", "Rb2": "10 O at 2.86 to 3.39 Å [4 more O at 3.70 to 3.81 Å]", "Be": "3 O at 1.53 Å [BeO₃ trigonal plane]", "Si": "4 O (3 at 1.61 and 1 at 1.64 Å) [SiO₄ tetrahedron]", "O1": "2 Si at 1.64 Å (174° apart) and 3 Rb (2 at 3.06 and 1 at 3.27 Å)", "O2": "1 Be at 1.53 Å, 1 Si at 1.61 Å and 2 Rb at 2.94 and 3.10 Å", "O3 and O4": "1 Be at 1.53 Å, 1 Si at 1.61 Å and 3 Rb at 2.86 to 3.48 Å"}, "shortest_distances_of_other_pairs_Å": {"Be–Si": 2.99, "Si–Si": 3.28, "Rb–Si": 3.51, "Rb–Be": 3.51}, "lowest_mixture_of_other_formulas": [{"formula": "Rb2Be2Si3O9", "space_group": "P2_1/c", "share_of_atoms": 0.615, "formation_energy_eV_per_atom": -2.883, "structure_is_by_analogy": true}, {"formula": "Rb2BeSiO4", "space_group": "Cmc2_1", "share_of_atoms": 0.308, "formation_energy_eV_per_atom": -2.631, "structure_is_from": "our own calculations"}, {"formula": "BeO", "space_group": "P6_3mc", "share_of_atoms": 0.077, "formation_energy_eV_per_atom": -2.978, "structure_is_from": "the Materials Project"}], "energy_above_that_mixture_meV_per_atom": 2}, "measured": ["Measured: density 3.2 g/cm³ (single crystal)."], "structure": {"cell": {"a": 5.146, "b": 8.307, "c": 8.917}, "sites": [["Rb", "2a", 0, 0, 0], ["Rb", "2b", 0, 0.5, 0.0518], ["Be", "4c", 0.0026, 0.257, 0.6869], ["Si", "4c", 0.0022, 0.1976, 0.3561], ["O", "2a", 0, 0, 0.3665], ["O", "4c", 0.0765, 0.2634, 0.5208], ["O", "4c", 0.215, 0.2461, 0.8064], ["O", "4c", 0.2166, 0.2499, 0.2334]], "relaxed_in": "r²SCAN", "before_relaxation": {"source": "a calculated one from the Materials Project", "space_group": "Pnn2", "cell": {"a": 5.2, "b": 8.439, "c": 9.014}, "sites": [["Rb", "2a", 0, 0, 0], ["Rb", "2b", 0, 0.5, 0.0608], ["Be", "4c", 0.0045, 0.2592, 0.6898], ["Si", "4c", 0.0037, 0.1963, 0.3598], ["O", "2a", 0, 0, 0.3735], ["O", "4c", 0.0737, 0.2645, 0.5239], ["O", "4c", 0.219, 0.247, 0.8067], ["O", "4c", 0.2212, 0.2466, 0.2386]]}}, "notes_on_the_results": {"notes": ["A learned potential took the relaxation's first steps, and DFT finished it. Its relaxation looked for no distortion of lower symmetry, except any that an order of spins or orbitals brings. A separate calculation of its harmonic phonons, in the same method, gave an imaginary mode. That may mean that the crystal would distort at 0 K. These values are for the structure as given.", "Through its 3 O, Be shares corners with 3 Si. Through its 4 O, Si shares corners with 3 Be and 1 Si (Si–O–Si 174°). That count leaves out Rb.", "The relaxed crystal is itself among the listed phases, one from the Materials Project, and the Materials Project or the COD lists a sample in its space group.", "No moments survive from a start with parallel spins.", "The band gap is direct, at Γ."]}, "run_times": {"relaxation_and_ground_state": ["The learned potential PET-MAD, first guess at the structure, which DFT may not use (26 atoms): 25 s on 4 vCPUs (Intel Xeon).", "r²SCAN single point (26 atoms, 24 k-points, spin-polarised): 27 s on 4 vCPUs (AMD EPYC).", "r²SCAN single point (26 atoms, 108 k-points): 12 s on 16 vCPUs (AMD EPYC).", "r²SCAN relaxation (26 atoms, 24 k-points, 5 steps): 11 s on 16 vCPUs (AMD EPYC).", "r²SCAN single point with band energies (26 atoms, 24 k-points, bands at 54 k-points): 17 s on 16 vCPUs (AMD EPYC).", "r²SCAN single point with band energies (26 atoms, 24 k-points, bands at 4 k-points): 18 s on 4 vCPUs (AMD EPYC).", "Together these used 15 vCPU-minutes."]}}